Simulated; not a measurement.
{"formula": "Na2PtH6", "space_group": "Fm-3m", "property": "point defect", "of": {"defect": "interstitial Pt"}, "method": {"name": "DD-RSH-CAM supercell at one k-point, with the atoms held where r²SCAN left them after a search in PBEsol, and corrected for its size", "program": "VASP 6.6.1, with our DFT code for the band gap and the permittivities, and pydefect 0.10.1 for the correction"}, "notes": ["Each charge's spin was chosen at a k-point that splits degenerate levels, and in PBEsol unless another came close there, so a higher one may be the true one. Only its likeliest places were calculated, so a lower one may have been missed. Only the nearest neighbours are listed, so longer bonds may be left out.", "The remaining notes are on the crystal's structure and ground state.", "The gap in r²SCAN is typically 20 to 30% too narrow, by our tests.", "With spin–orbit coupling a gap in r²SCAN is usually too narrow, so it needn't be nearer the real one than the gap without."], "caution": "Some of these results are doubtful; see the notes after them.", "values": {"host_band_gap_eV": 6.06, "stable_charges": [3, 2, 1, 0, -1, -2], "transition_levels": [{"charges": "+3/+2", "above_valence_band_eV": 1.48, "below_conduction_band_eV": 4.58}, {"charges": "+2/+1", "above_valence_band_eV": 2.96, "below_conduction_band_eV": 3.1}, {"charges": "+1/0", "above_valence_band_eV": 3.75, "below_conduction_band_eV": 2.31}, {"charges": "0/-1", "above_valence_band_eV": 5.31, "below_conduction_band_eV": 0.74}, {"charges": "-1/-2", "above_valence_band_eV": 5.77, "below_conduction_band_eV": 0.29}]}, "structure": {"cell": {"a": 7.266}, "sites": [["Na", "8c", 0.25, 0.25, 0.25], ["Pt", "4a", 0, 0, 0], ["H", "24e", 0.2251, 0, 0]], "relaxed_in": "r²SCAN", "starting_structure": "a calculated one from the Materials Project"}, "ground_state": {"method": "r²SCAN", "program": "our DFT code", "energy_above_hull_meV_per_atom": 0, "magnetic_order": "none"}, "notes_on_the_results": {"notes": ["Charges from +4 to −2 were calculated, in a supercell of 72 atoms whose images lie 10.3 Å apart. There, at one mean-value k-point, away from Γ, VASP relaxed 17 defect structures with PBEsol, and then, with r²SCAN, the best at each charge that the defect held. A relaxation stops, often at its first step in the second functional, once it is predicted to gain under 4 meV more in the first or 8 meV in the second, and that gain is counted. One that runs out of steps may have up to 50 meV left. The size correction (after Kumagai and Oba) uses a static permittivity of 6.6.", "VASP then ran DD-RSH-CAM on seven of the defect's structures and on the perfect cell, with the atoms held. Those are the states that were stable in r²SCAN or might become so, with any other spin that lay lowest in PBEsol but that neither of the two could hold, and the hybrid hasn't tested any other charge. The valence-band top is the perfect cell's highest level, moved by r²SCAN's step from its k-point to the true top, and the gap of 6.1 eV is DD-RSH-CAM's by our DFT code. These values leave out spin–orbit coupling, which narrows the ground state's gap by 0.15 eV. DD-RSH-CAM's share of exact exchange falls from 100% at short range to 32% at long range, which is the inverse of the crystal's electronic permittivity, and is half way between at 0.4 Å. Where a band edge is made of d levels whose shell isn't full, DD-RSH-CAM's gap can be far too wide: by 1 to 3 eV in the monoxides from MnO to NiO (Liu et al., 2020, J. Phys.: Condens. Matter 32, 015502). In our tests it is 0.7 eV too wide in TiO₂, whose shell is empty, and in LiCoO₂, whose cobalt has no moment, it is 6.5 eV where HSE06 gives 4.2.", "As the Fermi level rises through the gap, the defect's charge goes from +3 to +2, then +1, then 0, then −1, then −2. (+3/+2) lies 1.48 eV above the valence-band top and 4.58 eV below the conduction-band bottom. (+2/+1) lies 2.96 eV above the valence-band top and 3.10 eV below the conduction-band bottom. (+1/0) lies 3.75 eV above the valence-band top and 2.31 eV below the conduction-band bottom. (0/−1) lies 5.31 eV above the valence-band top and 0.74 eV below the conduction-band bottom. (−1/−2) lies 5.77 eV above the valence-band top and 0.29 eV below the conduction-band bottom.", "Counting from the valence-band top, the study from r²SCAN's energies, in HSE06's gap of 4.6 eV, has (+3/+2) at 0.67 eV; (+2/+1) at 1.98 eV; (+1/0) at 2.64 eV; (0/−1) at 3.99 eV; (−1/−2) at 4.46 eV. That puts (+3/+2) 3.94 eV, (+2/+1) 2.63 eV, (+1/0) 1.97 eV, (0/−1) 0.62 eV and (−1/−2) 0.15 eV below HSE06's conduction-band bottom.", "At a charge of +3, with one unpaired electron and 46% of the atoms' spin on one Pt, it has 6 H at 1.68 to 1.77 Å. At a charge of +2, with two unpaired electrons and 53% of the atoms' spin on one Pt, it has 6 H at 1.79 Å. At a charge of +1, with one unpaired electron and 58% of the atoms' spin on one Pt, it has 6 H at 1.78 to 1.86 Å. At a charge of 0, it has 6 H at 1.84 to 1.90 Å. At a charge of −1, with one unpaired electron and 71% of the atoms' spin on five Pt, it has 6 H at 1.85 to 1.89 Å.", "At a charge of +4, DD-RSH-CAM leaves a force of 0.8 eV/Å, net of any in the perfect cell, on an atom of a localised state that misses being stable by 0.17 eV, so that state might gain up to some tenths of an eV by relaxing.", "Where Pt has a partly filled d or f shell, its levels are less sure, since its structures and spins come from semilocal functionals, and a hybrid too can misplace such a shell. That near the conduction-band bottom, and at so high a charge, (−1/−2) may not lie in the gap at all, given the error of the correction for the cell's size.", "In the study in r²SCAN, the last hole at a charge of +3 is bound hardly more deeply, if at all, than one that traps itself in the perfect crystal, which gains 1.07 eV with its self-interaction avoided. So it may belong or pass to the host, and that charge may not be stable."], "on_the_method": {"known_error": "This sort of defect wasn't checked systematically, but donors' levels deeper than 0.1 eV were 0.4 eV from measured ones on average, and anion vacancies' 0.2 eV."}}, "run_times": {"this_property": ["Our DFT code, r²SCAN DFPT permittivity and Born charges with their ground state (9 atoms, 5×5×5 k-mesh, further k-points of its own for the field's response): 9 s on 4 vCPUs (AMD EPYC).", "Our DFT code, RPA@r²SCAN dielectric matrix at one q-point with its ground state (9 atoms, 2×2×2 k-mesh, 861 empty bands, 150 eV screening cutoff): 16 s on 4 vCPUs (Intel Xeon).", "Our DFT code, DD-RSH-CAM single point (9 atoms, 4×4×4 k-mesh): 10 s on 16 vCPUs (Intel Xeon).", "Our DFT code, DD-RSH-CAM's screened stand-in single point with band energies (9 atoms, 4×4×4 k-mesh, bands at 1 k-point): 18 s on 16 vCPUs (Intel Xeon).", "Our DFT code, r²SCAN single point (9 atoms, 5×5×5 k-mesh): 3 s on 4 vCPUs (Intel Xeon 6975P-C).", "Our DFT code, HSE06 single point with band energies (9 atoms, 4×4×4 k-mesh, bands at 1 k-point): 6 s on 16 vCPUs (Intel Xeon).", "Our DFT code, r²SCAN single point with band energies (9 atoms, 6×6×6 k-mesh, bands at 4 k-points): 5 s on 4 vCPUs (Intel Xeon).", "Our DFT code, r²SCAN DFPT Γ-point phonons, permittivity and Born charges with their ground state (9 atoms, 5×5×5 k-mesh, further k-points of its own for the field's response): 14 s on 4 vCPUs (Intel Xeon).", "pydefect, finite-size charge corrections, 27 runs: 1 to 3 s each on 4 vCPUs (AMD EPYC), summing to 61 s.", "Its runs, timed or not, include those on the perfect crystal, and the semilocal search for the defect's structures."]}}